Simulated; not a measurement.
{"formula": "CaPtGa3", "space_group": "I4mm", "property": "electric field gradients and quadrupole couplings", "method": {"name": "r²SCAN", "program": "dft", "known_error": "These runs use's own PAW data, which differ from the ground state's."}, "notes": ["The gradients are for atoms at rest. Vzz is the tensor's principal value of largest size. A coupling is the size of eQVzz/h, for the isotope's tabulated quadrupole moment Q (Stone, IAEA, INDC(NDS)-0833, 2021). A site's number counts its element's sites in the structure's order.", "Spin–orbit coupling is left out, which can move the gradients at and beside Pt. In our tests it moved some heavy elements' by next to nothing, and Bi's in Bi₂Se₃ by over half.", "We haven't compared a gradient at Pt with measurement, so the known error doesn't cover it."], "caution": "Some of these results are doubtful; see the notes after them.", "structure": {"cell": {"a": 4.23, "c": 10.789}, "sites": [["Ca", "2a", 0, 0, 0], ["Pt", "2a", 0, 0, 0.3777], ["Ga", "2a", 0, 0, 0.6051], ["Ga", "4b", 0, 0.5, 0.2515]], "relaxed_in": "r²SCAN", "starting_structure": "a calculated one from the Materials Project"}, "values": {"sites": {"Ca": {"Vzz_1e21_V_per_m2": 2.22, "asymmetry": 0.0, "isotope": "43Ca", "quadrupole_coupling_size_MHz": 2.19, "highest_NQR_line_MHz": 0.47}, "Pt": {"Vzz_1e21_V_per_m2": -6.86, "asymmetry": 0.0, "Vzz_axis": "along c (towards a neighbouring Ga)"}, "Ga1": {"Vzz_1e21_V_per_m2": -4.13, "asymmetry": 0.0, "isotope": "69Ga", "quadrupole_coupling_size_MHz": 17.1, "highest_NQR_line_MHz": 8.54}, "Ga2": {"Vzz_1e21_V_per_m2": 5.5, "asymmetry": 0.19, "isotope": "69Ga", "quadrupole_coupling_size_MHz": 22.7, "highest_NQR_line_MHz": 11.4}}}, "ground_state": {"method": "r²SCAN", "program": "dft", "energy_above_hull_meV_per_atom": 27, "magnetic_order": "none"}, "notes_on_the_results": {"notes": ["At Pt, a coarser mesh of k-points changes the gradient by 7%.", "By Löwdin's projections in the DFT code, Pt's d orbitals hold 9.04 electrons, and dxy + dx²−y² − (dxz + dyz)/2 − dz² is +0.03, with z along the axis of Vzz. These counts move charge from anions to cations, so they compare only between sites with like neighbours, and to about 0.03 electron. A positive imbalance makes Vzz more positive, but uneven p orbitals, which aren't counted, often outweigh it.", "The gradient at Pt is what is left of large parts that cancel.", "At Ca, Ga1 and Ga2, a coarser mesh of k-points may change the gradient by up to a quarter, or by 0.04 × 10²¹ V/m² where it is small.", "The remaining notes are on the crystal's structure and ground state.", "The crystal lies 27 meV per atom above another structure of this formula, one built by analogy with a form of EuPdGa₃, in space group Cmcm."]}, "run_times": {"this_property": ["r²SCAN single point with electric field gradients (5 atoms, 4,000 k-points): 92 s on 4 vCPUs (Intel Xeon).", "r²SCAN single point with electric field gradients on a coarser k-mesh as a check (5 atoms, 1,944 k-points): 62 s on 4 vCPUs (Intel Xeon).", "r²SCAN single point (5 atoms, 864 k-points): 18 s on 4 vCPUs (AMD EPYC).", "Together these used 11 vCPU-minutes."]}}